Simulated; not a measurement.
{"formula": "MgZn4Se5", "space_group": "P3m1", "property": "dielectric response", "method": {"name": "r²SCAN perturbation theory, at 0 K", "program": "dft", "known_error": "In our tests against measurements, in r²SCAN, electronic permittivities of main-group and closed-shell compounds were typically 4% too high (65 crystals), and static ones under 20 were 4% off (85, mostly measured at room temperature)."}, "notes": ["The indices and the reflectance, at normal incidence, hold well below the gap and above the vibrations, and the polarisability is by Clausius and Mossotti's relation. A single permittivity is a mean over directions, and the single index and the reflectance follow from the mean electronic permittivity. The principal indices are listed lowest first, and the birefringence is their spread.", "Tensors have x along a and y in the plane of a and b, and a Born tensor is that of the atom at its site's listed position, with a row for each direction of the field. An element's sites are numbered in the structure's order.", "The listed frequencies are harmonic, at Γ and transverse, with each degenerate set given once. Stability away from Γ wasn't calculated.", "The static permittivity is for a cell that keeps its shape, so it leaves out any part from a piezoelectric strain.", "The remaining notes are on the crystal's structure and ground state.", "The gap in r²SCAN is typically 20 to 30% too narrow, by our tests."], "caution": "Some of these results are doubtful; see the notes after them.", "values": {"static_permittivity": 8.83, "electronic_permittivity": 5.86, "ionic_permittivity": 2.97, "refractive_index": 2.42, "principal_refractive_indices": [2.413, 2.424, 2.424], "birefringence": 0.011, "reflectance_below_the_gap": 0.172, "electronic_polarisability_Å3_per_formula_unit": 34.6, "static_permittivity_tensor": [[8.78, 0, 0], [0, 8.78, 0], [0, 0, 8.92]], "electronic_permittivity_tensor": [[5.88, 0, 0], [0, 5.88, 0], [0, 0, 5.82]], "born_charges_e": [{"site": "Mg1", "mean": 1.98, "tensor": [[1.77, 0, 0], [0, 1.77, 0], [0, 0, 2.41]]}, {"site": "Mg2", "mean": 1.98, "tensor": [[1.77, 0, 0], [0, 1.77, 0], [0, 0, 2.41]]}, {"site": "Zn1", "mean": 1.99, "tensor": [[2.02, 0, 0], [0, 2.02, 0], [0, 0, 1.93]]}, {"site": "Zn2", "mean": 1.99, "tensor": [[2.02, 0, 0], [0, 2.02, 0], [0, 0, 1.93]]}, {"site": "Zn3", "mean": 1.99, "tensor": [[2.02, 0, 0], [0, 2.02, 0], [0, 0, 1.93]]}, {"site": "Zn4", "mean": 2.11, "tensor": [[2.09, 0, 0], [0, 2.09, 0], [0, 0, 2.13]]}, {"site": "Zn5", "mean": 2.05, "tensor": [[2.06, 0, 0], [0, 2.06, 0], [0, 0, 2.03]]}, {"site": "Zn6", "mean": 1.99, "tensor": [[2.02, 0, 0], [0, 2.02, 0], [0, 0, 1.93]]}, {"site": "Zn7", "mean": 1.99, "tensor": [[2.02, 0, 0], [0, 2.02, 0], [0, 0, 1.93]]}, {"site": "Zn8", "mean": 2.04, "tensor": [[2.06, 0, 0], [0, 2.06, 0], [0, 0, 2.02]]}, {"site": "Se1", "mean": -2.12, "tensor": [[-2.13, 0, 0], [0, -2.13, 0], [0, 0, -2.11]]}, {"site": "Se2", "mean": -2.0, "tensor": [[-2.03, 0, 0], [0, -2.03, 0], [0, 0, -1.94]]}, {"site": "Se3", "mean": -1.99, "tensor": [[-2.02, 0, 0], [0, -2.02, 0], [0, 0, -1.93]]}, {"site": "Se4", "mean": -1.99, "tensor": [[-2.02, 0, 0], [0, -2.02, 0], [0, 0, -1.93]]}, {"site": "Se5", "mean": -2.12, "tensor": [[-2.13, 0, 0], [0, -2.13, 0], [0, 0, -2.1]]}, {"site": "Se6", "mean": -1.96, "tensor": [[-1.73, 0, 0], [0, -1.73, 0], [0, 0, -2.43]]}, {"site": "Se7", "mean": -1.97, "tensor": [[-1.74, 0, 0], [0, -1.74, 0], [0, 0, -2.43]]}, {"site": "Se8", "mean": -1.99, "tensor": [[-2.02, 0, 0], [0, -2.02, 0], [0, 0, -1.93]]}, {"site": "Se9", "mean": -1.99, "tensor": [[-2.02, 0, 0], [0, -2.02, 0], [0, 0, -1.93]]}, {"site": "Se10", "mean": -1.99, "tensor": [[-2.02, 0, 0], [0, -2.02, 0], [0, 0, -1.93]]}], "infrared_active_frequencies_cm-1": [20, 21, 35, 39, 48, 48, 50, 50, 53, 54, 55, 90, 97, 128, 139, 161, 162, 176, 191, 191, 196, 196, 197, 198, 199, 200, 206, 215, 220, 227, 233, 233, 240, 243, 300, 300, 325, 340], "permittivity_that_each_adds": [0.01, 0.0, 0.0, 0.0, 0.0, 0.0, 0.0, 0.0, 0.0, 0.0, 0.0, 0.0, 0.0, 0.0, 0.0, 0.01, 0.0, 0.07, 0.04, 0.34, 0.0, 0.01, 0.0, 0.08, 0.0, 1.17, 0.71, 0.04, 0.0, 0.03, 0.02, 0.0, 0.0, 0.0, 0.06, 0.21, 0.15, 0.0], "other_optical_frequencies_cm-1": [], "highest_polar_longitudinal_frequency_cm-1": 341}, "structure": {"cell": {"a": 4.038, "c": 33.209}, "sites": [["Mg", "1a", 0, 0, 0], ["Mg", "1a", 0, 0, 0.2048], ["Zn", "1a", 0, 0, 0.4056], ["Zn", "1a", 0, 0, 0.6024], ["Zn", "1a", 0, 0, 0.7991], ["Zn", "1b", "1/3", "2/3", 0.1023], ["Zn", "1b", "1/3", "2/3", 0.3072], ["Zn", "1b", "1/3", "2/3", 0.504], ["Zn", "1b", "1/3", "2/3", 0.7008], ["Zn", "1b", "1/3", "2/3", 0.8974], ["Se", "1a", 0, 0, 0.1271], ["Se", "1a", 0, 0, 0.3315], ["Se", "1a", 0, 0, 0.5283], ["Se", "1a", 0, 0, 0.7251], ["Se", "1a", 0, 0, 0.9222], ["Se", "1b", "1/3", "2/3", 0.0285], ["Se", "1b", "1/3", "2/3", 0.2334], ["Se", "1b", "1/3", "2/3", 0.4299], ["Se", "1b", "1/3", "2/3", 0.6267], ["Se", "1b", "1/3", "2/3", 0.8234]], "relaxed_in": "r²SCAN", "starting_structure": "a calculated one from the Alexandria database"}, "ground_state": {"method": "r²SCAN", "program": "dft", "energy_above_hull_meV_per_atom": 14, "magnetic_order": "none"}, "notes_on_the_results": {"notes": ["The k-mesh may be coarse for the vibrations. It wasn't refined further, since a small error in their forces would change the static permittivity by under 4%.", "Of the 2.97 that the ions add to the mean permittivity, 1.17 comes from the vibration at 200 cm⁻¹ (kinetic energy 54% Zn and 46% Se), 0.71 from that at 206 cm⁻¹ (53% Se and 47% Zn) and 0.34 from that at 191 cm⁻¹ (52% Zn and 48% Se). The polar vibrations' mean frequency, weighted by what each adds and taken over inverse squares, is 210 cm⁻¹. That leaves out those under 191 cm⁻¹, which together add only 0.10.", "The lowest optical vibration's kinetic energy is 57% Se and 41% Zn, and the highest one's 82% Mg and 17% Se.", "The lowest vibration at Γ, at 20 cm⁻¹, is too near zero to tell whether the crystal would distort."]}, "run_times": {"this_property": ["r²SCAN DFPT Γ-point phonons, permittivity and Born charges with their ground state (20 atoms, 49 k-points, further k-points of its own for the field's response): 3.8 min on 16 vCPUs (AMD EPYC)."]}}